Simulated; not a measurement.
{"formula": "NdCd", "space_group": "Pm-3m", "property": "electron–phonon coupling and superconductivity", "method": {"name": "An attempt at harmonic phonons and their coupling to the electrons by linear response in r²SCAN, without spin–orbit coupling, and then at the isotropic Eliashberg equations, with an assumed μ* of 0.13, the conventional value (arXiv:cond-mat/9604124), which we take at the phonons' root mean square energy", "program": "our DFT code", "known_error": "In our tests, several metals that have been made had an imaginary phonon in PBEsol, and of the 48 that didn't, three had one in r²SCAN."}, "notes": ["The remaining notes are on the crystal's structure and ground state.", "Nd is calculated as trivalent, with its 4f electrons held in the core, so their moment and levels are left out. Its PAW file is pslibrary's, regenerated with an added f projector that was set by agreement with VASP."], "caution": "The crystal's structure or ground state is in some doubt; see the notes after the results.", "values": {"electron_phonon_coupling_lambda": null, "superconducting_temperature_without_4f_moments_K": null}, "structure": {"cell": {"a": 3.841}, "sites": [["Nd", "1a", 0, 0, 0], ["Cd", "1b", 0.5, 0.5, 0.5]], "relaxed_in": "r²SCAN", "starting_structure": "a calculated one from the Materials Project"}, "ground_state": {"method": "r²SCAN", "program": "our DFT code", "energy_above_hull_meV_per_atom": 0, "magnetic_order_without_4f_moments": "ferromagnetic"}, "notes_on_the_results": {"notes": ["No value is given. The ground state has moments, which a run in PBEsol didn't keep, and this calculation is of the crystal without them.", "Its phonons are real at the calculated wavevectors but come out imaginary between them, as they do in a crystal that is nearly unstable, or on a mesh that is too coarse. One such is 0.3i meV, which may be a real instability or the interpolation's fault. There were 4 runs, in which the phonons' mesh, the k-points and the Fermi surface's mesh stood for supercells of the following widths. At 16, 49 and 120 Å, some phonons came out imaginary between the calculated wavevectors, and λ was 0.95. At 19, 38 and 138 Å, some phonons came out imaginary between the calculated wavevectors, and λ was 0.94. At 22, 43 and 141 Å, some phonons came out imaginary between the calculated wavevectors, and λ was 1.02. At 27, 53 and 133 Å, some phonons came out imaginary between the calculated wavevectors. No larger mesh was tried, by our limits on a calculation's memory and time. The last run that gave numbers is the one at 22, 43 and 141 Å. The run's numbers follow all the same. They may be far off.", "Our DFT code relaxed the crystal again in r²SCAN, where its volume is 0.1% larger. Linear response gave its harmonic phonons and their coupling to the electrons, on a mesh that stands for a supercell 22 Å wide. The electrons' smearing of 0.4 eV, with which the phonons were calculated, can hide a weak charge-density wave. For the sums over the Fermi surface, the phonons and their coupling were interpolated onto a much denser mesh.", "Coupling: λ = 1.02, with 1.66 states per eV per atom at r²SCAN's Fermi level. The density of states is averaged over much less than 0.1 eV, and a mean over that range differs from it. The phonons that couple have a logarithmic mean of 5.7 meV and a root mean square of 8.6 meV, so λ⟨ω²⟩ = 75 meV². That product goes inversely as the mass of the atoms that move, so it weighs light atoms most, and compares the strength of scattering only between crystals of like masses. The highest phonon is 15.2 meV.", "Phonons under 6.0 meV give half of λ. By wavevector, the 30% of the zone that couples most strongly gives half. The three lowest of the 6 branches give 68%. By the atoms that move, Nd gives 0.48 and Cd gives 0.54.", "Transition: the isotropic Eliashberg equations give 4.0 K with an assumed repulsion of μ* = 0.13 at the phonons' root mean square energy, 4.9 K with 0.10 and 3.2 K with 0.16. McMillan's formula gives 4.1 K, and Allen and Dynes's 4.3 K.", "The anisotropic equations, which let the gap vary over the Fermi surface as it can in a clean crystal, and follow the density of states away from the Fermi level, give 4.7 K. At a quarter of that temperature, the middle 90% of the states at the Fermi level have gaps of 0.46 to 0.97 meV, a spread of 68% of their mean.", "The coupling makes the electrons 1 + λ = 2.02 times as heavy, and with that their heat capacity over the temperature is γ = 15.76 mJ/(mol K²) per formula unit. The bands alone give a plasma energy of E = 3.5 eV and a Fermi speed of v = 0.29 × 10⁶ m/s, in the mean over directions. Without defects, the London penetration depth is then ħc√(1 + λ)/E = 79 nm. Mitrović's fit gives a superconducting gap of Δ = 0.66 meV for the isotropic transition, and so a coherence length of ħv/(πΔ(1 + λ)) = 45.1 nm.", "With an eighth of the points on the mesh for the Fermi surface, λ comes out 2% lower, and the transition within 0.1 K. The full mesh's density of states is within 3% of the converged one. These numbers are from the run at 22, 43 and 141 Å. The usual correction of the interpolated phonons, from a finer mesh of k-points, couldn't be had, so they are interpolated plainly, which can put λ a fifth or more off.", "The Fermi level lies on a narrow peak, where the density of states is 37% above its mean over about 0.2 eV either way. The smeared phonons don't feel that peak, and scattering would wash it out, so λ may be too high. The 4f moments of Nd, which would break the pairs and could remove any transition, are left out.", "The remaining notes are on the crystal's structure and ground state.", "DFT often gives a metal weak moments, outside its 4f shells, that the real one lacks, so this one's may not be real. In the real crystal, ordered 4f spins can induce such weak moments, and set their order."]}, "run_times": {"this_property": ["Our DFT code, r²SCAN single point (2 atoms, 256 k-points): 10 s on 4 vCPUs (Intel Xeon).", "Our DFT code, r²SCAN relaxation, 2 runs (2 atoms): 15 s (1,458 k-points, 4 steps) and 16 s (3,456 k-points, 2 steps) on 4 vCPUs (Intel Xeon).", "Our DFT code, r²SCAN DFPT electron–phonon coupling with its ground state, Boltzmann resistivity and Eliashberg equations, 3 runs (2 atoms): from 2.9 min (10×10×10 k-mesh, 5×5×5 q-mesh, 36×36×36 fine k- and q-mesh) to 4.4 min (1,458 k-points, 54-point q-mesh, 21,296-point fine k- and q-mesh) on 16 vCPUs (Intel Xeon), summing to 11 min.", "Our DFT code, r²SCAN DFPT electron–phonon coupling with its ground state, Boltzmann resistivity and Eliashberg equations, completed despite an imaginary phonon (2 atoms, 2,048 k-points, 256-point q-mesh, 32,000-point fine k- and q-mesh): 4.2 min on 60 vCPUs (Intel Xeon).", "Together these used 7.3 vCPU-hours."]}}